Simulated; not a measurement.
{"formula": "RbLaUS4", "space_group": "Imma", "property": "effective masses", "method": {"name": "r²SCAN+rVV10 without spin–orbit coupling or phonons, as the bare bands' conductivity masses, averaged over each edge's carriers at 300 K", "program": "The DFT code and BoltzTraP2 26.3.1"}, "notes": ["A carrier's mass is the harmonic mean over directions.", "The distance to the next band is the least at one k-point, among the states within 0.1 eV of the edge.", "The masses are averaged over magnetic domains.", "The moments are held in their order, which a real crystal may have lost at 300 K. Another order, even of nearly the same energy, can halve or double a heavy mass.", "Values are capped at 50 mₑ. A heavier mass is only rough, and the interpolation's noise can make it far too light.", "In reality an actinide's 5f bands are much changed by spin–orbit coupling and by correlation, which are left out, so the figures for any edge that is made of them are only a rough guide.", "The remaining notes are on the crystal's structure and ground state.", "A partly filled 5f shell has several states in r²SCAN, and a calculation can end in one that is up to 0.1 eV per atom above the lowest, with another gap and another ranking of the magnetic orders.", "The ground state's moments on uranium are the spins alone, without the orbital moments that spin–orbit coupling brings. The real moments on uranium, and their order, may be quite different, or they may vanish.", "r²SCAN puts the filled 5f levels of uranium too high and the empty ones too low, so the real gap may be much wider than r²SCAN's.", "With spin–orbit coupling a gap in r²SCAN+rVV10 is usually too narrow, so it needn't be nearer the real one than the gap without.", "r²SCAN+rVV10 can choose the wrong magnetic order, or give one to a crystal that really has none."], "caution": "Some of these results are doubtful; see the notes after them.", "values": {"electron_mass_mₑ": 5.3, "electron_masses_by_direction_mₑ": {"along a": 4.2, "along c": 4.7, "along b": 8.7}, "electron_density_of_states_mass_mₑ": 4.8, "effective_density_of_conduction_states_at_300_K_per_cm3": 2.7e+20, "distance_to_the_next_conduction_band_of_its_spin_eV": 0.0, "hole_mass_mₑ": 4.0, "hole_masses_by_direction_mₑ": {"along a": 1.4, "along c": "over 50", "along b": "over 50"}, "hole_density_of_states_mass_mₑ": 5.3, "effective_density_of_valence_states_at_300_K_per_cm3": 3.1e+20, "distance_to_the_next_valence_band_of_its_spin_eV": 0.12}, "structure": {"cell": {"a": 8.449, "b": 8.869, "c": 12.097}, "sites": [["Rb", "4e", 0, 0.25, 0.6323], ["La", "4a", 0, 0, 0], ["U", "4c", 0.25, 0.25, 0.25], ["S", "8h", 0, 0.0518, 0.238], ["S", "8i", 0.2175, 0.25, 0.0282]], "relaxed_in": "r²SCAN+rVV10", "starting_structure": "a calculated one from the Alexandria database"}, "ground_state": {"method": "r²SCAN+rVV10", "program": "dft", "energy_above_hull_meV_per_atom": 123, "magnetic_order": "antiferromagnetic"}, "notes_on_the_results": {"notes": ["Holes: 1.38 mₑ along a, 86 along c and 160 along b, with a harmonic mean of 4.03. Their density-of-states mass, with all bands and valleys, is 5.34 mₑ. At the edge's own wavevector, the next band of its spin lies 0.18 eV lower. Among the states within 0.1 eV of the edge, that vertical distance falls to about 0.12 eV.", "The gap of these bands, 0.66 eV, is well under HSE06's, 2.53, so their edges may be other states than the real ones, or have other shapes.", "The magnetic cell is twice as large as the crystal's primitive cell. That folds the bands, so the next band can be the same one, brought from another wavevector."], "on_the_method": {"known_error": "We have no test on magnets or on bands as narrow as its electrons' and holes', whose masses depend strongly on the functional, and whose real carriers often hop as small polarons."}}, "run_times": {"this_property": ["r²SCAN+rVV10 single point with band energies, 5 runs (28 atoms, 64 k-points, spin-polarised): from 2.9 min (bands at 21 k-points) to 11 min (bands at 320 k-points) on 16 vCPUs (Intel Xeon), summing to 41 min.", "BoltzTraP2, band interpolation and Boltzmann transport (28 atoms, 16 bands, 401 irreducible k-points): 5 s on 4 vCPUs (AMD EPYC).", "Together these used 11 vCPU-hours."]}}